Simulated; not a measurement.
{"compound": "Mg(C13H25N2)2", "formula": "C26H50MgN4", "g_per_mol": 443.0, "ligands_with_charges_guessed_from_their_bond_lengths": {"C13H25N2": "CC(=CC(C)=NC(C)(C)C)[N-]C(C)(C)C, bound by 2 N"}, "crystal": "The start is a measured structure (at 295 K, 2004, doi:10.1021/om049906u; COD 4063132). As it's used here, it's in P2_1/c and is made of molecules, with 4 C26H50MgN4 in a primitive cell.", "method": "Plane-wave PAW DFT in VASP 6.6.1, at 520 eV, without spin–orbit coupling. rev-vdW-DF2 relaxed the crystal, with its cell and in its starting symmetry unless a mode at Γ proved clearly unstable, and the free molecule. r²SCAN-D4, r²SCAN+rVV10 and, in all but the dearest crystals, PBE0-D4 are single points on those structures. The compound is taken to stay this crystal and to evaporate whole: melting, other crystal forms, the loss of a ligand and decomposition weren't calculated, so a value doesn't show that it can be sublimed. Each molecule is in a cube that keeps it over 9 Å from its images, with a dipole correction. The crystal's k-mesh is 2×1×1 for its energies, in a primitive cell of 9.8×15.8×17.2 Å, and repeats over at least 10.5 Å for its relaxation. PBE0's exact exchange is cut off at 7 Å in both phases. No larger or smaller molecule was tried in the vapour. Its vibrations weren't calculated, so it has no vapour pressure, and the crystal's stability is untested.", "known_errors": ["In a check against measurements, rev-vdW-DF2 met our marks for enthalpies and temperatures, but missed our mark for changes between like compounds. They're mostly halides, carbonyls, cyclopentadienyls and β-diketonates, with no amide or alkoxide. Some vibrations, single points and gases' shapes were redone after its first scores.", "On 69 measured crystals the enthalpy's mean error was 13% in rev-vdW-DF2, 13% in r²SCAN-D4, 19% in r²SCAN+rVV10 and 11% in PBE0-D4, with biases of +8%, +3%, +17% and +3%. Part of that is the measurements', as two of one compound differ by 13% on average, in the 39 that have several. In rev-vdW-DF2 the change between 92 like pairs was off by 14 kJ/mol (81% of its mean size), with the right sign in 40 of the 53 changes of 10 kJ/mol or more.", "On 29, the kelvins at which a measured pressure is reached were off by 8%, 12%, 8% and 12%, in that order of methods, and the pressures by a mean 1.0, 1.6, 1.0 and 1.7 powers of ten. For the 16 metal-organics, hypothetical packings included, log10 of the calculated pressure over the measured one averaged +1.2, +1.9, +0.1 and +2.4, and 9 M(acac)3's entropies of sublimation were 12 to 20% too high, which r²SCAN+rVV10's high enthalpies offset.", "Hypothetical packings were off by 24% in 25 enthalpies and 15% in 6 temperatures, in rev-vdW-DF2. The worst temperature, ZrBr4's, was off by -44%.", "A second DFT program, our DFT code, repeated 44 early crystals' static energies on the same structures. It differed by a mean 1.5% in r²SCAN+rVV10, but was always lower in rev-vdW-DF2: by 4 to 7% for compounds with carbon, and by up to 18% for halides.", "In small crystals, 680 eV (six tested) or finer grids (five) moved the static energies by 0.6% at most. Another 3 Å on the least vacuum and the mesh's least repeat (eleven) moved them by up to 0.3%, or 2% in SbI3. A larger cell for the vibrations moved six crystals' entropies by up to 1.6%, and their lowest optical modes by up to 7%, but in 39 whose first cell had forces of over 0.04 eV/Å it moved the entropy by up to 6%, and in 17 of those a low mode by 10 to 58%. ", "For a random 30 early molecules of over 35 atoms, a longer search of the gas's shapes, from another seed, gained at most 0.6 kJ/mol (0.3% of the static energy). "], "spin": {"net_unpaired_electrons": "0", "about": "No other spin of the crystal's own molecule was calculated."}, "sublimation": [{"change": "Mg(C13H25N2)2, crystal → Mg(C13H25N2)2, gas", "static_energy_kJ_per_mol": {"rev-vdW-DF2": 148.6, "r²SCAN-D4": 131.4, "r²SCAN+rVV10": 154.3, "PBE0-D4": 121.2, "range": "33.1 kJ/mol, 24% of their mean size"}, "enthalpy_at_298_K_kJ_per_mol_guessed_as_2RT_less": {"rev-vdW-DF2": 143.6, "r²SCAN-D4": 126.5, "r²SCAN+rVV10": 149.3, "PBE0-D4": 116.2, "range": "33.1 kJ/mol, 25% of their mean size"}}], "parts_of_the_first_static_energy_kJ_per_mol": {"parting_the_rigid_molecules_in_rev-vdW-DF2": 154.4, "their_relaxing_in_the_gas_in_rev-vdW-DF2": -5.8, "the_D4_term_of_r²SCAN-D4": 93.7, "the_D4_term_of_PBE0-D4": 143.1}, "in_rev-vdW-DF2": {"mean_bonds_Å": {"measured": {"Mg–N": 2.085}, "relaxed_crystal": {"Mg–N": 2.101}, "gas": {"Mg–N": 2.088}}, "crystal": {"density_g_per_cm3": 1.098, "short_contacts_between_molecules_Å": {"C···H": 2.66, "H···H": 2.13, "C···C": 3.44}, "space_group": "P2_1/c", "hall_symbol": "-P 2ybc", "cell_Å_and_degrees": [9.85, 17.227, 18.549, 90.0, 121.638, 90.0], "fractional_sites": "Mg 0.4355 0.2564 0.3684; N 0.3969 0.3270 0.4484; N 0.6427 0.1977 0.4587; N 0.2481 0.1815 0.2866; N 0.4615 0.3188 0.2793; C 0.6349 0.2707 0.5693; C 0.2477 0.2409 0.1672; C 0.5021 0.3218 0.5315; C 0.7001 0.2143 0.5400; C 0.1948 0.1859 0.2041; C 0.3651 0.3005 0.1979; C 0.4920 0.3678 0.5988; C 0.8482 0.1769 0.6138; C 0.0722 0.1302 0.1375; C 0.3698 0.3385 0.1250; C 0.1564 0.3641 0.3162; C 0.2966 0.4661 0.4227; C 0.1453 0.3599 0.4465; C 0.8989 0.1555 0.4679; C 0.6379 0.1448 0.3350; C 0.6952 0.0556 0.4521; C 0.2818 0.1323 0.4184; C 0.0083 0.1444 0.2939; C 0.1960 0.0396 0.3005; C 0.7039 0.3663 0.2777; C 0.5116 0.4621 0.2821; C 0.6861 0.3789 0.4050; C 0.2541 0.3790 0.4122; C 0.7203 0.1394 0.4319; C 0.1821 0.1248 0.3214; C 0.5863 0.3805 0.3075; H 0.7028 0.2753 0.6383; H 0.1843 0.2357 0.0985; H 0.4259 0.4222 0.5763; H 0.6131 0.3815 0.6516; H 0.4347 0.3326 0.6254; H 0.8683 0.1168 0.6028; H 0.8390 0.1778 0.6703; H 0.9564 0.2099 0.6295; H 0.1327 0.0772 0.1349; H 0.0139 0.1571 0.0746; H 0.9782 0.1120 0.1486; H 0.4122 0.3984 0.1364; H 0.2496 0.3379 0.0680; H 0.4475 0.3051 0.1098; H 0.2254 0.3787 0.2866; H 0.0480 0.4001 0.2862; H 0.1200 0.3029 0.3019; H 0.3512 0.4881 0.4876; H 0.1874 0.5005 0.3829; H 0.3792 0.4781 0.4010; H 0.1079 0.2985 0.4341; H 0.0370 0.3960 0.4139; H 0.2021 0.3703 0.5146; H 0.9164 0.2166 0.4567; H 0.9404 0.1186 0.4346; H 0.9760 0.1438 0.5358; H 0.5086 0.1341 0.3032; H 0.6879 0.1010 0.3120; H 0.6552 0.2024 0.3153; H 0.7589 0.0144 0.4344; H 0.5675 0.0406 0.4156; H 0.7377 0.0464 0.5192; H 0.4065 0.1146 0.4444; H 0.2311 0.0951 0.4467; H 0.2819 0.1925 0.4385; H 0.0035 0.1998 0.3222; H 0.9609 0.0987 0.3166; H 0.9277 0.1493 0.2251; H 0.1050 0.0226 0.2357; H 0.1830 0.0007 0.3437; H 0.3141 0.0288 0.3093; H 0.7584 0.3083 0.2977; H 0.8005 0.4095 0.3076; H 0.6502 0.3711 0.2091; H 0.4432 0.4721 0.2135; H 0.6056 0.5069 0.3107; H 0.4305 0.4714 0.3053; H 0.6113 0.3889 0.4322; H 0.7779 0.4248 0.4288; H 0.7465 0.3226 0.4288"}, "gas": {"Mg(C13H25N2)2": {"search": "The learned potential OrbMol-v2 relaxed 48 shaken starts, with any groups turned, and no other isomer tried. DFT relaxed the shape that it has in the crystal's start, and the potential's lowest. They ended within 0.3 kJ/mol.", "ligand_atoms_at_bonding_distance": "Mg has 4 N", "dipole_D": 0.02, "structure_Å": "Mg 0.000 0.000 0.000; N 2.041 0.301 -0.318; N -0.368 1.342 1.556; N -1.174 0.332 -1.694; N -0.499 -1.975 0.455; C 1.994 1.958 1.476; C -1.994 -1.958 -1.476; C 2.631 1.232 0.433; C 0.682 2.022 2.019; C -1.963 -0.672 -2.079; C -1.350 -2.582 -0.373; C 4.074 1.689 0.232; C 0.626 2.927 3.247; C -2.995 -0.552 -3.198; C -1.705 -4.064 -0.281; C 1.724 -1.352 -2.089; C 3.789 -1.456 -0.745; C 3.428 0.402 -2.450; C -1.829 1.169 3.634; C -2.640 0.453 1.411; C -2.350 2.869 1.810; C -0.205 2.573 -1.583; C -0.501 1.533 -3.799; C -2.506 2.361 -2.463; C 1.121 -1.674 2.260; C -0.938 -2.946 2.734; C 0.906 -3.932 1.279; C 2.768 -0.480 -1.367; C -1.745 1.484 2.124; C -1.134 1.652 -2.396; C 0.112 -2.657 1.639; H 2.681 2.633 1.984; H -2.681 -2.633 -1.984; H 4.756 0.895 -0.079; H 4.463 2.127 1.160; H 4.106 2.475 -0.541; H -0.318 3.465 3.365; H 1.436 3.667 3.206; H 0.778 2.323 4.157; H -3.933 -0.140 -2.791; H -3.224 -1.545 -3.607; H -2.686 0.091 -4.025; H -0.951 -4.658 -0.825; H -2.675 -4.249 -0.759; H -1.753 -4.451 0.740; H 1.196 -2.009 -1.381; H 2.222 -1.989 -2.837; H 0.972 -0.738 -2.606; H 4.562 -0.961 -0.143; H 4.295 -2.024 -1.543; H 3.273 -2.178 -0.094; H 2.735 1.196 -2.770; H 3.661 -0.216 -3.332; H 4.363 0.874 -2.127; H -1.255 0.257 3.865; H -2.879 0.984 3.910; H -1.460 1.977 4.276; H -3.679 0.557 1.758; H -2.311 -0.576 1.615; H -2.628 0.603 0.321; H -3.367 2.935 2.230; H -2.426 3.010 0.721; H -1.766 3.707 2.213; H -0.100 3.543 -2.092; H 0.798 2.133 -1.479; H -0.601 2.755 -0.573; H 0.535 1.172 -3.715; H -0.475 2.523 -4.281; H -1.038 0.848 -4.468; H -3.178 1.954 -3.226; H -2.354 3.428 -2.694; H -3.015 2.298 -1.488; H 1.939 -1.440 1.563; H 1.558 -2.112 3.171; H 0.633 -0.727 2.539; H -1.758 -3.594 2.398; H -1.382 -2.004 3.088; H -0.453 -3.435 3.595; H 0.275 -4.805 1.077; H 1.573 -4.195 2.116; H 1.535 -3.751 0.392"}}}, "run_times": ["r²SCAN single point on a molecule, to choose its spin, in VASP (81 atoms): 42 s on 32 vCPUs (Intel Xeon).", "rev-vdW-DF2 relaxation of a crystal and its cell in VASP (324 atoms): 3,674 s on 32 vCPUs (AMD EPYC).", "single points on a crystal, up to r²SCAN+rVV10, in VASP (324 atoms): 1,071 s on 32 vCPUs (AMD EPYC).", "single points on a crystal, up to PBE0, in VASP (324 atoms): 4,898 s on 32 vCPUs (AMD EPYC).", "rev-vdW-DF2 single point on a molecule in its crystal's shape, in VASP (81 atoms): 123 s on 32 vCPUs (AMD EPYC).", "a search of a molecule's shapes, with the learned potential OrbMol-v2 (81 atoms): 314 s on 8 vCPUs (Intel Xeon).", "rev-vdW-DF2 relaxation of a molecule in VASP, 2 runs (81 atoms): 513 to 701 s each on 32 vCPUs (AMD EPYC, Intel Xeon).", "single points on a molecule, up to r²SCAN+rVV10, in VASP (81 atoms): 351 s on 32 vCPUs (Intel Xeon).", "single points on a molecule, up to PBE0, in VASP (81 atoms): 432 s on 32 vCPUs (Intel Xeon)."]}